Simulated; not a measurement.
{"formula": "SnAt2", "space_group": "P6_3mc", "property": "refractive index and optical absorption", "method": {"name": "r²SCAN+rVV10 by independent particles, moved to HSE06's gap, without excitons, local fields, phonons or spin–orbit coupling", "program": "dft", "known_error": "In our test on PbTe, whose gap spin–orbit coupling nearly closes, this method falsely made it a solar cell of 28% efficiency."}, "notes": ["Local fields would lower the index and the absorption most for light polarised perpendicular to its layers. In our tests on four layered semiconductors, that index less the one within the layers was 0.2 to 0.6 too high, so a large birefringence may be half the real one, and a small one many times too small or of the wrong sign. If p, d or f levels of At form a band edge, spin–orbit coupling mixes them, which can shrink the spread between polarisations.", "The onsets share the error of HSE06's gap. We have no test against measurement on compounds of Po or At, and in our tests on 56 of Tl, Pb or Bi, HSE06 without spin–orbit coupling missed the measured gap by 0.5 eV on average, and was usually too wide.", "The remaining notes are on the crystal's structure and ground state.", "Nearly all the compounds of At from which the hull is built are copies of like elements' compounds, so a missing competing phase is likelier than usual.", "Spin–orbit coupling, left out unless a result names it, is strong in At. In our r²SCAN tests it raised four astatides' formation energies by 0.2 eV per At atom, lowered KAtF₄'s by as much, and narrowed the astatides' gaps by up to 0.9 eV.", "The ground state's two gaps alone don't show whether spin–orbit coupling has inverted the bands.", "The gap in r²SCAN+rVV10 is typically 20 to 30% too narrow, by our tests.", "With spin–orbit coupling a gap in r²SCAN+rVV10 is usually too narrow, unless the bands are inverted, so it needn't be nearer the real one than the gap without."], "caution": "Some of these results are doubtful; see the notes after them.", "values": {"refractive_index_at_long_wavelengths": 2.95, "electronic_permittivity": 8.69, "refractive_index_at_589_nm": 3.53, "refractive_index_at_589_nm_by_polarisation": {"across c": 3.57, "along c": 3.44}, "birefringence_at_long_wavelengths": 0.001, "birefringence_at_589_nm": 0.13, "abbe_number": null, "onset_of_direct_absorption_at_1_per_μm_eV": 1.9, "onset_above_band_gap_eV": 0.39, "onset_of_direct_absorption_at_10_per_μm_eV": 2.49, "direct_absorption_at_589_nm_per_μm": 1.6, "efficiency_of_an_ideal_solar_cell_0.5_μm_thick_by_direct_absorption_percent": 22.5}, "structure": {"cell": {"a": 4.531, "c": 14.456}, "sites": [["Sn", "2b", "1/3", "2/3", 0], ["At", "2a", 0, 0, 0.1349], ["At", "2b", "1/3", "2/3", 0.3652]], "relaxed_in": "r²SCAN+rVV10", "starting_structure": "a guess, made by putting other elements into another crystal's structure, with its cell estimated from like compounds, by learned potentials and a fit to DFT's volumes"}, "ground_state": {"method": "r²SCAN+rVV10", "program": "dft", "energy_above_hull_meV_per_atom": 0, "magnetic_order": "none"}, "notes_on_the_results": {"notes": ["Spin–orbit coupling takes much of HSE06's gap, so this spectrum, which lacks it, may be far from the real one.", "Every transition is moved up by 0.26 eV, which makes the least direct gap 1.51 eV, as in HSE06. That is also its band gap.", "The transition across r²SCAN+rVV10's least direct gap, at Γ, is allowed: its Kane energy 2|p|²/m is 1.33 eV, as a mean over polarisations (0.00 across c and 4.0 along c).", "Direct absorption that is under 1 per μm, but can still matter in a thick piece, begins at the least direct gap of 1.51 eV.", "Some polarisation reaches 1 per μm at 1.56 eV, and at 2.23 eV all of them do, a spread of 0.67 eV. By axis, it is first reached at 2.23 eV across c and 1.56 eV along c.", "Up to 9 eV, the mean ε₂, smoothed by 0.1 eV, has peaks of 18 at 4.0 eV and 4.7 at 7.8 eV.", "Light of 589 nm lies above the direct gap, so the index there is the real part of a complex one, which we haven't tested and which can change fast with the wavelength. The mean index rises by 0.5907 from 656 to 486 nm, for an Abbe number of 4.3, which doesn't count, since the crystal absorbs at or near those wavelengths.", "Sunlight (AM1.5G) offers 28.8 mA/cm² above the band gap of 1.51 eV, of which a film 500 nm thick on a mirror, with no reflection at its front, absorbs 20.4. With only the radiative loss of a perfect absorber with that gap, a film's efficiency would be 22.5%.", "Spin–orbit coupling, which is left out, narrows the least direct gap by 0.66 eV, and may move the onsets by as much. The absorption at 589 nm could then be much stronger. A solar cell's efficiency could be far from this one."]}, "run_times": {"this_property": ["HSE06 single point (6 atoms, 72 k-points): 15 s on 16 vCPUs (AMD EPYC).", "r²SCAN+rVV10 single point with independent-particle optics, 2 runs (6 atoms, 72 k-points): 37 s (1 k-point for the optics, 12 empty bands) and 6.5 min (43 empty bands, k·p interpolation between the k-points) on 4 vCPUs (Intel Xeon).", "Together these used 32 vCPU-minutes."]}}